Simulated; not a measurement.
{"material": "amorphous Al₈₀Ge₂₀ oxide", "nominal_atomic_percent": {"Al": 30.77, "Ge": 7.69, "O": 61.54}, "how_its_cells_were_made": "The learned potential PET-MAD-S 1.6 cooled 6 melts of about 98 atoms (starting temperature 3000 to 3600 K) at 67 to 79 K/ps, with its pressure corrected to DFT's, to 45% of their starting temperature, and then to 300 K in a few ps. VASP, in r²SCAN+rVV10 without spin, then relaxed each glass's atoms and volume at 0 K. Springs kept the hot anions from pairing. So fast a quench leaves more disorder than a real glass has, and the composition may really crystallise or unmix.", "cell": "Number 4 of 6. One cell's values scatter about the glass's.", "atoms_in_the_cell": {"Al": 30, "Ge": 7, "O": 59}, "structure": {"method": "A learned potential's quench, last relaxed in r²SCAN+rVV10 by our DFT code.", "cubic_cell_side_angstrom": 10.021, "positions_angstrom": {"Al": [[0.68, 5.93, 7.61], [4.74, 3.8, 5.56], [2.43, 6.21, 4.21], [4.61, 2.91, 0.69], [6.1, 7.04, 6.36], [8.56, 9.0, 5.34], [5.62, 1.83, 8.25], [0.45, 8.6, 7.78], [0.47, 1.18, 4.05], [6.83, 8.03, 1.38], [2.24, 3.31, 2.14], [4.99, 8.8, 3.5], [0.05, 4.62, 2.72], [3.61, 1.35, 3.91], [1.29, 5.83, 0.74], [9.75, 7.84, 2.77], [7.97, 0.26, 2.61], [4.19, 9.61, 6.41], [8.04, 5.89, 4.47], [9.69, 2.55, 1.1], [7.06, 9.77, 7.42], [8.53, 0.46, 9.52], [7.01, 3.33, 2.95], [5.27, 5.01, 8.5], [2.26, 8.78, 3.18], [6.91, 2.01, 5.34], [7.76, 7.25, 8.65], [8.52, 3.27, 8.07], [9.63, 3.61, 5.7], [1.55, 3.42, 9.41]], "Ge": [[2.22, 1.95, 6.49], [3.27, 6.55, 7.19], [5.53, 6.13, 3.76], [4.31, 6.73, 0.53], [1.38, 10.01, 0.43], [4.33, 9.75, 0.59], [7.17, 4.82, 0.68]], "O": [[3.76, 9.56, 2.25], [2.01, 5.85, 6.05], [2.63, 0.29, 6.75], [3.71, 2.36, 2.49], [5.39, 5.34, 0.36], [4.63, 0.12, 4.73], [7.72, 1.83, 3.57], [1.31, 5.24, 9.1], [1.06, 9.0, 1.81], [9.31, 9.9, 3.84], [7.0, 5.32, 3.04], [6.68, 5.59, 5.5], [8.66, 7.48, 4.3], [3.03, 3.68, 0.53], [0.69, 2.2, 5.55], [1.82, 4.77, 3.24], [6.17, 3.35, 1.42], [2.05, 0.44, 3.92], [0.16, 9.74, 9.19], [1.39, 1.7, 0.73], [7.48, 4.3, 9.05], [4.43, 5.05, 6.85], [9.99, 6.27, 1.87], [4.15, 5.22, 4.27], [7.61, 9.03, 9.07], [1.82, 7.52, 7.78], [9.45, 7.11, 8.16], [0.82, 4.07, 1.11], [8.62, 1.11, 1.12], [6.35, 6.4, 8.03], [5.96, 7.68, 4.56], [9.83, 9.41, 6.45], [8.18, 2.87, 6.3], [2.73, 6.73, 1.24], [0.45, 2.54, 2.89], [5.34, 7.12, 2.22], [7.57, 6.61, 0.41], [9.73, 2.71, 9.26], [9.29, 4.67, 4.34], [5.33, 0.12, 7.65], [8.43, 8.61, 1.83], [2.87, 9.52, 9.68], [5.05, 1.21, 0.1], [5.61, 2.49, 6.59], [5.9, 3.2, 4.32], [1.16, 7.51, 3.8], [2.23, 2.86, 7.9], [3.5, 7.76, 3.95], [7.49, 1.44, 8.4], [9.74, 4.53, 7.15], [5.26, 8.29, 0.17], [7.44, 8.15, 6.72], [7.34, 0.32, 5.74], [4.4, 7.82, 6.61], [8.5, 3.91, 1.78], [6.31, 9.53, 2.43], [5.04, 3.31, 8.96], [3.32, 2.61, 5.22], [3.85, 6.22, 8.85]]}}, "density": {"method": "The volume that VASP's r²SCAN+rVV10 gave after the learned potential's quench.", "known_error": "It was 4% from the measured density (root mean square) in 45 oxide glasses and dense films.", "g_per_cm3": 3.73}, "thermal_conductivity": {"method": "Calculated by the harmonic theory of Allen and Feldman, in r²SCAN+rVV10 without spin, by our plane-wave PAW DFT code. That relaxed the cell's atoms again at its volume, to 0.003 eV/Å, and found its force constants by perturbation theory, at 500 eV and Γ. They were interpolated to 4×4×4 wavevectors, with the long-ranged forces of the Born charges. A mode's diffusivity sums its couplings to the others by the heat flux, and we gave that sum's delta function a Gaussian's standard deviation of 1.5 meV, which is four spacings of the lower half of the modes. The modes have Bose–Einstein statistics, and the structure is frozen at every temperature. Anharmonicity, the long free paths of sound waves, any electrons' heat and a film's interfaces are left out.", "known_error": "It usually reads low, and it failed its check on films. For about 55 bulk oxide glasses at room temperature, it gave a median 0.8 of the measured value, and 0.65 to 1.1 for eight in ten. About a quarter of those were measured as diffusivities, which we multiplied by our own heat capacities. For 19 oxide and nitride films the median was 0.8 too, but that range was 0.5 to 1.6, and it predicted the changes between one laboratory's films no better than assuming none. In–Zn and In–Ga–Zn oxides read 0.45 to 0.75, and no oxide of Hf or Zr could be checked. Other temperatures are nearly unchecked, and the cold values can be much lower still, as Si₃N₄'s was at 100 K.", "cautions": ["Some of these results are doubtful; see the notes after them."], "at_300_k_w_per_m_k": 1.37, "along_x_y_and_z_at_300_k_w_per_m_k": [1.38, 1.43, 1.31], "by_temperature_w_per_m_k": {"100 K": 0.525, "150 K": 0.831, "200 K": 1.07, "250 K": 1.24, "300 K": 1.37, "400 K": 1.54, "500 K": 1.63, "600 K": 1.69}, "notes_on_the_results": {"cautions": ["In this cell, halving or doubling the Gaussian changes the value at 100 K by 11%."]}}, "dielectric_response": {"method": "Perturbation theory in r²SCAN+rVV10 by our DFT code, on a shifted 2×2×2 mesh, with the ions' part from the harmonic modes at Γ. One soft mode can dominate that part in a cell.", "known_error": "These weren't themselves checked against measurements. In 356 oxide cells both constants were a median 2% above those of a method in VASP, whose static constant erred by about 25% against measured oxides. That one was 1.6 to 1.8 times too high for five of nine films with much La or Zr, and only 0.4 to 0.6 of the four highest measured constants, those of Nb₂O₅, SrTa₂O₆, LaLuO₃ and a bismuth borate.", "electronic_dielectric_constant": 3.03, "static_dielectric_constant": 9.51, "mean_born_charges_e": {"Al": 2.87, "Ge": 3.46, "O": -1.87}}, "run_times": ["r²SCAN+rVV10 relaxation, perturbation theory with a field and Allen–Feldman sums in our DFT code (96 atoms): 302 s on 16 vCPUs (AMD EPYC)."]}